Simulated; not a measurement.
{"formula": "GaAl7O12", "space_group": "R-3", "property": "thermal expansion", "method": {"name": "the quasi-harmonic approximation to first order (Grüneisen's relation), by finite displacements in r²SCAN", "program": "The DFT code for the forces and stresses, with our own scripts for the phonons and their sums", "known_error": "In our test of r²SCAN on 31 insulators without moments, mostly simple and all bonded in three dimensions, the mean coefficient near 300 K was typically 9% from the measured one, and nine in ten were within 20%, while the seven whose axes were compared, all uniaxial, were typically 1 × 10⁻⁶/K off along an axis and 4 at worst, which a crystal that expands more may exceed."}, "notes": ["The phonons are frozen waves at one special wavevector, in a supercell of 80 atoms, with the crystal pulled and pushed by up to 0.8%.", "The modes and the stiffness are kept as at 0 K, so above 300 K a real crystal's coefficient usually rises further than these do.", "The full quasi-harmonic approximation, which lets the crystal soften as it swells and here, as a simplification, takes each frequency as a straight line in the strain, tends to overshoot in insulators.", "The listed modes are at the volume of 0 K, and their Grüneisen parameters are for pressure from all sides. A single mode's is less sure than a group's, above all at a low frequency.", "Left out are defects, melting and other changes of phase, and any anharmonicity beyond the modes' shift with strain.", "A mean coefficient is over the directions, and at one temperature unless a range is named. The bulk moduli are Reuss's bound. Those at 0 and 300 K are the static lattice's at those temperatures' volumes, so they have only the softening that comes from swelling. The modes are grouped by frequency, and their Grüneisen parameters are weighted by heat capacity. Those, the thermal pressures and any compliances are at the volume of 0 K with zero-point motion, and the mean coefficient is the thermal pressure over three times the modulus there.", "Wavevectors q are in the reciprocal axes of the conventional cell.", "The remaining notes are on the crystal's structure and ground state.", "The gap in r²SCAN is typically 20 to 30% too narrow, by our tests."], "structure": {"cell": {"a": 9.575, "c": 13.056}, "sites": [["Ga", "6c", 0, 0, 0.1435], ["Al", "6c", 0, 0, 0.3511], ["Al", "18f", 0.0017, 0.5011, 0.1475], ["Al", "18f", 0.0024, 0.5004, 0.3514], ["O", "18f", 0.0005, 0.347, 0.7513], ["O", "18f", 0.0025, 0.1565, 0.2523], ["O", "18f", 0.0138, 0.179, 0.5833], ["O", "18f", 0.0139, 0.8276, 0.0815]], "relaxed_in": "r²SCAN", "starting_structure": "an ordered model of a disordered alloy, made by putting other elements into a structure from the Materials Project or the Crystallography Open Database and relaxing it with the learned potential PET-OMat"}, "values": {"mean_linear_expansion_at_300_K_1e-6_per_K": 5.7, "expansion_by_axis_at_300_K_1e-6_per_K": {"a": 5.5, "b": 5.5, "c": 6.3}, "thermal_pressure_by_axis_at_300_K_MPa_per_K": {"a": 4.2, "b": 4.2, "c": 4.2}, "compliances_at_0_K_per_TPa": {"S11 + S12": 1.73, "S13": -0.43, "S33": 2.32}, "mean_linear_expansion_by_temperature_1e-6_per_K": {"100 K": 1.0, "200 K": 3.8, "300 K": 5.7, "400 K": 6.8, "500 K": 7.5, "700 K": 8.1, "1000 K": 8.5, "1300 K": 8.6}, "mean_linear_expansion_from_300_to_1000_K_1e-6_per_K": 7.7, "fully_quasi_harmonic_expansion_at_300_K_1e-6_per_K": 5.8, "mean_gruneisen_parameter_at_300_K": 1.36, "mean_frequency_by_third_of_the_modes_cm-1": {"lowest": 291, "middle": 472, "highest": 677}, "gruneisen_parameter_by_third_of_the_modes": {"lowest": 1.2, "middle": 1.4, "highest": 1.4}, "part_of_mean_expansion_by_third_of_the_modes_1e-6_per_K": {"lowest": 2.3, "middle": 2.1, "highest": 1.4}, "thermal_pressure_at_300_K_MPa_per_K": 4.2, "zero_point_swelling_percent_of_volume": 0.92, "volume_at_300_K_Å3_per_atom": 8.74, "density_at_300_K_g_per_cm3": 4.28, "static_bulk_modulus_GPa": 253, "bulk_modulus_at_0_K_GPa": 246, "bulk_modulus_at_300_K_GPa": 244, "heat_capacity_at_constant_pressure_at_300_K_J_per_K_mol_atoms": 16.4, "specific_heat_at_300_K_J_per_g_K": 0.727, "calculated_wavevectors": [{"at": "q = (1/2, 0, 1/2)", "modes_as_cm-1_and_gruneisen_parameter": [[138, 0.8], [139, 0.7], [140, 0.9], [146, 0.7], [187, 1.67], [194, 1.59], [203, 1.4], [215, 1.54], [223, 1.42], [224, 1.49], [231, 1.7], [246, 1.67], [253, 1.34], [258, 1.49], [270, 1.36], [276, 1.2], [283, 0.85], [285, 1.05], [288, 1.14], [300, 1.15], [302, 1.27], [307, 0.86], [318, 1.28], [329, 1.3], [334, 1.22], [334, 0.97], [342, 1.27], [346, 1.33], [362, 1.25], [365, 1.19], [365, 1.15], [367, 1.44], [371, 1.07], [374, 1.35], [374, 1.29], [377, 1.31], [382, 1.4], [385, 1.38], [393, 1.34], [394, 1.36], [396, 1.32], [398, 1.57], [401, 1.4], [403, 1.29], [410, 1.14], [410, 1.03], [410, 1.32], [415, 1.09], [419, 1.36], [428, 1.32], [435, 1.35], [443, 1.28], [446, 1.31], [446, 1.13], [450, 1.36], [458, 1.41], [463, 1.34], [467, 1.5], [473, 1.67], [478, 1.62], [479, 1.55], [480, 1.58], [486, 1.72], [486, 1.55], [492, 1.35], [494, 1.22], [499, 1.47], [502, 1.77], [506, 1.58], [508, 1.79], [511, 1.55], [513, 1.5], [525, 1.6], [528, 1.72], [529, 1.49], [533, 1.55], [536, 1.7], [543, 1.63], [547, 1.71], [549, 1.68], [564, 1.93], [570, 1.7], [571, 1.73], [578, 1.85], [580, 1.83], [584, 1.77], [590, 1.57], [592, 1.72], [596, 1.47], [597, 1.48], [616, 1.67], [620, 1.59], [626, 1.65], [627, 1.73], [628, 1.36], [628, 1.3], [657, 1.34], [661, 1.23], [663, 1.24], [665, 1.36], [667, 1.24], [671, 1.25], [671, 1.26], [673, 1.34], [720, 1.38], [721, 1.36], [735, 1.28], [735, 1.22], [736, 1.3], [739, 1.32], [739, 1.39], [741, 1.29], [749, 1.26], [750, 1.27], [782, 1.19], [783, 1.16], [783, 1.15], [787, 1.14], [833, 1.12], [849, 1.09]]}]}, "ground_state": {"method": "r²SCAN", "program": "dft", "energy_above_hull_meV_per_atom": 8, "magnetic_order": "none"}, "notes_on_the_results": {"notes": ["As a check, another set that samples the zone more coarsely (one special wavevector, in a supercell of 80 atoms) gives a mean coefficient of 5.8 × 10⁻⁶/K and a mean Grüneisen parameter of 1.39. Along an axis the two sets' coefficients differ by up to 0.4 × 10⁻⁶/K. Both sets were chosen by the learned potentials PET-OMAD and PET-MAD, which give 6.6 and 6.7 × 10⁻⁶/K for the mean coefficient, on structures that the potentials relaxed and DFT didn't.", "In the coarser set of wavevectors, the Grüneisen parameters of the groups of modes differ by up to 0.08, and their mean frequencies by up to 1%.", "No mode at these wavevectors has a negative Grüneisen parameter.", "In DFT the crystal has no imaginary mode at the wavevectors that were calculated for these numbers, near the volume that zero-point motion gives it. It is stable throughout the zone in the learned potentials PET-OMAD, PET-MAD and PET-OMat, on structures that the potentials relaxed and DFT didn't.", "A separate calculation of its harmonic spectrum, by frozen waves, found no imaginary mode at its own wavevectors."]}, "run_times": {"this_property": ["The learned potential PET-OMAD, relaxation, and quasi-harmonic phonons in supercells (40-atom unit cell): 4.3 min on 16 vCPUs (AMD EPYC).", "The learned potential PET-MAD, relaxation, and quasi-harmonic phonons in supercells (40-atom unit cell): 4.7 min on 16 vCPUs (AMD EPYC).", "The learned potential PET-OMat, relaxation, and quasi-harmonic phonons in supercells (40-atom unit cell): 4.2 min on 16 vCPUs (AMD EPYC).", "r²SCAN single point, 370 runs: from 7 s (40 atoms, 81 k-points) to 76 s (80 atoms, 3×3×3 k-mesh) on 16 vCPUs, summing to 3.4 h.", "Together these used 58 vCPU-hours."]}}